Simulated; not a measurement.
{"series": "Core levels after adsorption of H2O2 on the metals, nitrides and oxides that meet in selective deposition", "what_changes": "the surface", "about": "These values are gathered from the members' own records, and the series may have further members that aren't given here. A pair of members is compared in the methods that have both. The methods disagree on it if two put it in opposite orders, each by more than any stated margin, and it's otherwise too close to tell if one is within that margin. Signs are counted likewise. A percentage is null where the mean size is within the margin. Agreement between methods doesn't show that they're right.", "quantities": [{"quantity": "O 1s binding energy from the Fermi level, in eV", "methods_and_checks": ["Plane-wave PAW DFT in VASP 6.6.1, as the difference of total energies with and without a core hole, corrected on a surface for the hole's periodic images. Each functional takes the same structure, which r²SCAN+rVV10 in our DFT code relaxed, mostly from a learned potential's proposal. Each element's binding energies are tied to one measured line, so the functionals' agreement on their size shows little, and it's their changes between members that test them. The runs have a frozen core, and on our test molecules r²SCAN's 2p shifts of Al, Si, P and S were on average 6 to 7% larger than all-electron PySCF's, by up to 0.6 eV, and some metals' were off by as large a share or more. A small shift whose initial- and final-state parts nearly cancel can be off by a larger one. A member with unlike atoms of an element gives the sort that its note names. Unless the quantity names an element, that atom can be of another element from one member to the next, as the one that binds comes first. Outside metals each face has its own zero, its vacuum level, so a change of binding energy between faces includes that of their potentials, and spectra wouldn't show it as it stands. Members can differ in their site and coverage, and their own records have the known errors."], "members": [{"member": "bare Cu(111)", "note": "1s of O in H2O2, bonded to H and O, and to Cu of the surface", "r²SCAN": 533.07, "RPBE": 532.96, "PBEsol": 533.01}, {"member": "bare Co(0001)", "note": "1s of O in H2O2, bonded to H and O, and to Co of the surface", "r²SCAN": 532.7, "RPBE": 532.79, "PBEsol": 532.9}, {"member": "Mo(110), with half a layer of O in threefold hollows (2×1)", "note": "1s of O in H2O2, bonded to H and O, and to Mo of the surface", "r²SCAN": 533.14, "RPBE": 533.01, "PBEsol": 533.09}, {"member": "bare W(110)", "note": "1s of O in H2O2, bonded to H and O, and to W of the surface; its sort is unchecked against measurements", "r²SCAN": 533.11, "RPBE": 533.02, "PBEsol": 533.12}, {"member": "bare TiN(100)", "note": "1s of O in H2O2, bonded to H and O, and to Ti of the surface; its sort is unchecked against measurements", "r²SCAN": 533.57, "RPBE": 533.4, "PBEsol": 533.49}], "agreement": {"margin": 0.1, "all methods": {"on_each_member's_sign": {"agree": 5, "disagree": 0}, "on_each_pair's_order": {"agree": 7, "disagree": 0, "too_close_to_tell": 3}}, "RPBE against r²SCAN": {"on_each_member's_sign": {"agree": 5, "disagree": 0}, "on_each_pair's_order": {"agree": 7, "disagree": 0, "too_close_to_tell": 3}, "mean_difference": -0.082, "mean_absolute_difference_as_percent_of_the_mean_size": 0.0, "mean_absolute_difference_in_changes_between_members_as_percent_of_their_mean_size": 30.9}, "PBEsol against r²SCAN": {"on_each_member's_sign": {"agree": 5, "disagree": 0}, "on_each_pair's_order": {"agree": 7, "disagree": 0, "too_close_to_tell": 3}, "mean_difference": 0.004, "mean_absolute_difference_as_percent_of_the_mean_size": 0.0, "mean_absolute_difference_in_changes_between_members_as_percent_of_their_mean_size": 34.8}}}, {"quantity": "shift from free H2O2's O bonded to H and O, in eV", "methods_and_checks": ["Plane-wave PAW DFT in VASP 6.6.1, as the difference of total energies with and without a core hole, corrected on a surface for the hole's periodic images. Each functional takes the same structure, which r²SCAN+rVV10 in our DFT code relaxed, mostly from a learned potential's proposal. Each element's binding energies are tied to one measured line, so the functionals' agreement on their size shows little, and it's their changes between members that test them. The runs have a frozen core, and on our test molecules r²SCAN's 2p shifts of Al, Si, P and S were on average 6 to 7% larger than all-electron PySCF's, by up to 0.6 eV, and some metals' were off by as large a share or more. A small shift whose initial- and final-state parts nearly cancel can be off by a larger one. A member with unlike atoms of an element gives the sort that its note names. Unless the quantity names an element, that atom can be of another element from one member to the next, as the one that binds comes first. Outside metals each face has its own zero, its vacuum level, so a change of binding energy between faces includes that of their potentials, and spectra wouldn't show it as it stands. Members can differ in their site and coverage, and their own records have the known errors."], "members": [{"member": "bare Cu(111)", "note": "1s of O in H2O2, bonded to H and O, and to Cu of the surface; counted from free H2O2's O bonded to H and O", "r²SCAN": -2.95, "RPBE": -3.28, "PBEsol": -3.04}, {"member": "bare Co(0001)", "note": "1s of O in H2O2, bonded to H and O, and to Co of the surface; counted from free H2O2's O bonded to H and O", "r²SCAN": -3.16, "RPBE": -3.28, "PBEsol": -2.97}, {"member": "Mo(110), with half a layer of O in threefold hollows (2×1)", "note": "1s of O in H2O2, bonded to H and O, and to Mo of the surface; counted from free H2O2's O bonded to H and O", "r²SCAN": -2.65, "RPBE": -2.94, "PBEsol": -2.72}, {"member": "bare W(110)", "note": "1s of O in H2O2, bonded to H and O, and to W of the surface; counted from free H2O2's O bonded to H and O; its sort is unchecked against measurements", "r²SCAN": -2.85, "RPBE": -3.14, "PBEsol": -2.93}, {"member": "bare TiN(100)", "note": "1s of O in H2O2, bonded to H and O, and to Ti of the surface; counted from free H2O2's O bonded to H and O; its sort is unchecked against measurements", "r²SCAN": -4.6, "RPBE": -4.82, "PBEsol": -4.58}, {"member": "β-Si₃N₄(0001) with 6.0 NH₂ and 6.0 NH per nm²", "note": "1s of O in H2O2 (which has no bond to the surface), bonded to H and O; counted from free H2O2's O bonded to H and O; its own record has a doubt; its sort is unchecked against measurements. Its energy was slow to settle, probably as electrons drifted into a level that the hole pulls down, so every functional's value may include some or all of that transfer. Its values, but for PBEsol's, are from a second start, which stops sooner, with less transfer of electrons, and where a transfer is real the first may be the better.", "r²SCAN": -4.14, "HSE06": -4.07, "PBEsol": -4.27}, {"member": "hydroxylated α-Al₂O₃(0001), with 15.3 bridging OH per nm²", "note": "1s of O in H2O2 (which has no bond to the surface), bonded to H and O; the mean of 1 at -2.67 and 1 at -1.81 in r²SCAN; counted from free H2O2's O bonded to H and O; its own record has a doubt. At least one line's energy was slow to settle, probably as electrons drifted into a level that the hole pulls down, so every functional's value may include some or all of that transfer. At least one line's values, but for PBEsol's, are from a second start, which stops sooner, with less transfer of electrons, and where a transfer is real the first may be the better.", "HSE06": -2.23, "PBEsol": -2.35}, {"member": "hydroxylated monoclinic HfO₂(-111), with 2.3 terminal OH and 2.3 bridging OH per nm²", "note": "1s of O in H2O2, bonded to H and O, and to Hf of the surface; counted from free H2O2's O bonded to H and O; its own record has a doubt; its sort is unchecked against measurements. Its energy was slow to settle, probably as electrons drifted into a level that the hole pulls down, so every functional's value may include some or all of that transfer.", "r²SCAN": -2.14, "HSE06": -2.06}, {"member": "amorphous SiO₂ with 4.1 OH per nm²", "note": "1s of O in H2O2 (which has no bond to the surface), bonded to H and O; counted from free H2O2's O bonded to H and O; its own record has a doubt; its sort is unchecked against measurements. Its energy was slow to settle, probably as electrons drifted into a level that the hole pulls down, so every functional's value may include some or all of that transfer.", "HSE06": -0.78, "PBEsol": -0.98}, {"member": "α-cristobalite SiO₂(101) with 4.9 single silanols per nm²", "note": "1s of O in H2O2 (which has no bond to the surface), bonded to H and O; the mean of 1 at -0.59 and 1 at -0.00 in r²SCAN; counted from free H2O2's O bonded to H and O; its own record has a doubt; its sort is unchecked against measurements. At least one line's energy was slow to settle, probably as electrons drifted into a level that the hole pulls down, so every functional's value may include some or all of that transfer.", "HSE06": -0.19, "PBEsol": -0.32}, {"member": "α-cristobalite SiO₂(101) with 2.4 OSiMe₃ and 2.4 OH per nm²", "note": "1s of O in H2O2 (which has no bond to the surface), bonded to H and O; counted from free H2O2's O bonded to H and O; its own record has a doubt; its sort is unchecked against measurements. Its energy was slow to settle, probably as electrons drifted into a level that the hole pulls down, so every functional's value may include some or all of that transfer.", "r²SCAN": -2.46, "HSE06": -2.35, "PBEsol": -2.56}]}, {"quantity": "shift from the substrate's own line, of a surface atom that the species has changed, in eV", "methods_and_checks": ["Plane-wave PAW DFT in VASP 6.6.1, as the difference of total energies with and without a core hole, corrected on a surface for the hole's periodic images. Each functional takes the same structure, which r²SCAN+rVV10 in our DFT code relaxed, mostly from a learned potential's proposal. Each element's binding energies are tied to one measured line, so the functionals' agreement on their size shows little, and it's their changes between members that test them. The runs have a frozen core, and on our test molecules r²SCAN's 2p shifts of Al, Si, P and S were on average 6 to 7% larger than all-electron PySCF's, by up to 0.6 eV, and some metals' were off by as large a share or more. A small shift whose initial- and final-state parts nearly cancel can be off by a larger one. A member with unlike atoms of an element gives the sort that its note names. Unless the quantity names an element, that atom can be of another element from one member to the next, as the one that binds comes first. Outside metals each face has its own zero, its vacuum level, so a change of binding energy between faces includes that of their potentials, and spectra wouldn't show it as it stands. Members can differ in their site and coverage, and their own records have the known errors."], "members": [{"member": "bare Cu(111)", "note": "2p3/2 of surface Cu bonded to 9 Cu, and to O of the species", "r²SCAN": -0.35, "RPBE": -0.35, "PBEsol": -0.35}, {"member": "bare Co(0001)", "note": "2p3/2 of surface Co bonded to 9 Co, and to O of the species; its own record has a doubt", "r²SCAN": -0.08, "RPBE": -0.11, "PBEsol": -0.11}, {"member": "Mo(110), with half a layer of O in threefold hollows (2×1)", "note": "3d5/2 of surface Mo bonded to O and 10 Mo, and to O of the species", "r²SCAN": 0.18, "RPBE": 0.14, "PBEsol": 0.15}, {"member": "bare W(110)", "note": "4f7/2 of surface W bonded to 10 W, and to O of the species; its sort is unchecked against measurements", "r²SCAN": 0.01, "RPBE": 0.0, "PBEsol": 0.01}, {"member": "bare TiN(100)", "note": "2p3/2 of surface Ti bonded to 5 N, and to O of the species; its sort is unchecked against measurements", "r²SCAN": 0.11, "RPBE": 0.08, "PBEsol": 0.08}, {"member": "hydroxylated monoclinic HfO₂(-111), with 2.3 terminal OH and 2.3 bridging OH per nm²", "note": "4f7/2 of surface Hf bonded to 6 O, and to O of the species; its sort is unchecked against measurements", "r²SCAN": 0.11, "HSE06": 0.13, "PBEsol": 0.1}], "agreement": {"margin": 0.1, "all methods": {"on_each_member's_sign": {"agree": 2, "disagree": 0, "too_close_to_tell": 4}, "on_each_pair's_order": {"agree": 9, "disagree": 0, "too_close_to_tell": 6}}, "PBEsol against r²SCAN": {"on_each_member's_sign": {"agree": 2, "disagree": 0, "too_close_to_tell": 4}, "on_each_pair's_order": {"agree": 9, "disagree": 0, "too_close_to_tell": 6}, "mean_difference": -0.0167, "mean_absolute_difference_as_percent_of_the_mean_size": 11.9, "mean_absolute_difference_in_changes_between_members_as_percent_of_their_mean_size": 7.8}, "RPBE against r²SCAN": {"on_each_member's_sign": {"agree": 2, "disagree": 0, "too_close_to_tell": 3}, "on_each_pair's_order": {"agree": 7, "disagree": 0, "too_close_to_tell": 3}, "mean_difference": -0.022, "mean_absolute_difference_as_percent_of_the_mean_size": 15.1, "mean_absolute_difference_in_changes_between_members_as_percent_of_their_mean_size": 8.0}}}, {"quantity": "O 1s binding energy from the clean face's vacuum level, in eV", "methods_and_checks": ["Plane-wave PAW DFT in VASP 6.6.1, as the difference of total energies with and without a core hole, corrected on a surface for the hole's periodic images. Each functional takes the same structure, which r²SCAN+rVV10 in our DFT code relaxed, mostly from a learned potential's proposal. Each element's binding energies are tied to one measured line, so the functionals' agreement on their size shows little, and it's their changes between members that test them. The runs have a frozen core, and on our test molecules r²SCAN's 2p shifts of Al, Si, P and S were on average 6 to 7% larger than all-electron PySCF's, by up to 0.6 eV, and some metals' were off by as large a share or more. A small shift whose initial- and final-state parts nearly cancel can be off by a larger one. A member with unlike atoms of an element gives the sort that its note names. Unless the quantity names an element, that atom can be of another element from one member to the next, as the one that binds comes first. Outside metals each face has its own zero, its vacuum level, so a change of binding energy between faces includes that of their potentials, and spectra wouldn't show it as it stands. Members can differ in their site and coverage, and their own records have the known errors."], "members": [{"member": "β-Si₃N₄(0001) with 6.0 NH₂ and 6.0 NH per nm²", "note": "1s of O in H2O2 (which has no bond to the surface), bonded to H and O; its own record has a doubt; its sort is unchecked against measurements. Its energy was slow to settle, probably as electrons drifted into a level that the hole pulls down, so every functional's value may include some or all of that transfer. Its values, but for PBEsol's, are from a second start, which stops sooner, with less transfer of electrons, and where a transfer is real the first may be the better.", "r²SCAN": 536.74, "HSE06": 536.82, "PBEsol": 536.7}, {"member": "hydroxylated α-Al₂O₃(0001), with 15.3 bridging OH per nm²", "note": "1s of O in H2O2 (which has no bond to the surface), bonded to H and O; the mean of 1 at 538.21 and 1 at 539.06 in r²SCAN; its own record has a doubt. At least one line's energy was slow to settle, probably as electrons drifted into a level that the hole pulls down, so every functional's value may include some or all of that transfer. At least one line's values, but for PBEsol's, are from a second start, which stops sooner, with less transfer of electrons, and where a transfer is real the first may be the better.", "HSE06": 538.66, "PBEsol": 538.62}, {"member": "hydroxylated monoclinic HfO₂(-111), with 2.3 terminal OH and 2.3 bridging OH per nm²", "note": "1s of O in H2O2, bonded to H and O, and to Hf of the surface; its own record has a doubt; its sort is unchecked against measurements. Its energy was slow to settle, probably as electrons drifted into a level that the hole pulls down, so every functional's value may include some or all of that transfer.", "r²SCAN": 538.74, "HSE06": 538.83, "PBEsol": 538.73}, {"member": "amorphous SiO₂ with 4.1 OH per nm²", "note": "1s of O in H2O2 (which has no bond to the surface), bonded to H and O; its own record has a doubt; its sort is unchecked against measurements. Its energy was slow to settle, probably as electrons drifted into a level that the hole pulls down, so every functional's value may include some or all of that transfer.", "HSE06": 540.11, "PBEsol": 539.99}, {"member": "α-cristobalite SiO₂(101) with 4.9 single silanols per nm²", "note": "1s of O in H2O2 (which has no bond to the surface), bonded to H and O; the mean of 1 at 540.28 and 1 at 540.87 in r²SCAN; its own record has a doubt; its sort is unchecked against measurements. At least one line's energy was slow to settle, probably as electrons drifted into a level that the hole pulls down, so every functional's value may include some or all of that transfer.", "HSE06": 540.7, "PBEsol": 540.65}, {"member": "α-cristobalite SiO₂(101) with 2.4 OSiMe₃ and 2.4 OH per nm²", "note": "1s of O in H2O2 (which has no bond to the surface), bonded to H and O; its own record has a doubt; its sort is unchecked against measurements. Its energy was slow to settle, probably as electrons drifted into a level that the hole pulls down, so every functional's value may include some or all of that transfer.", "HSE06": 538.54, "PBEsol": 538.41}]}]}